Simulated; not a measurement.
{"formula": "C21H18Si", "space_group": "P-1", "property": "electric field gradients and quadrupole couplings", "method": {"name": "r²SCAN+rVV10", "program": "dft", "known_error": "In our tests on 74 crystals, 83 quadrupole couplings of various elements lay typically 10% from the measured ones, and within 25% four times in five, though small ones can be far off."}, "notes": ["The gradients are for atoms at rest. Vzz is the tensor's principal value of largest size. A coupling is the size of eQVzz/h, for the isotope's tabulated quadrupole moment Q (Stone, IAEA, INDC(NDS)-0833, 2021). A site's number counts its element's sites in the structure's order.", "Our tests had no ²H. Where water or a CH₃, NH₃ or NH₄ group turns, a measured coupling is an average, and can be far smaller.", "The remaining notes are on the crystal's structure and ground state.", "In a crystal of molecules, the gap in r²SCAN+rVV10 was typically 35 to 45% narrower than by G₀W₀ in our tests."], "caution": "Some of these results are doubtful; see the notes after them.", "values": {"sites": {"Si": {"Vzz_1e21_V_per_m2": 1.31, "asymmetry": 0.24}, "C1": {"Vzz_1e21_V_per_m2": 3.17, "asymmetry": 0.28}, "C2": {"Vzz_1e21_V_per_m2": 3.22, "asymmetry": 0.05}, "C3": {"Vzz_1e21_V_per_m2": 3.13, "asymmetry": 0.1}, "C4": {"Vzz_1e21_V_per_m2": 3.28, "asymmetry": 0.01}, "C5": {"Vzz_1e21_V_per_m2": 3.18, "asymmetry": 0.06}, "C6": {"Vzz_1e21_V_per_m2": 3.13, "asymmetry": 0.06}, "C7": {"Vzz_1e21_V_per_m2": -1.91, "asymmetry": 0.35}, "C8": {"Vzz_1e21_V_per_m2": 3.17, "asymmetry": 0.29}, "C9": {"Vzz_1e21_V_per_m2": 3.22, "asymmetry": 0.26}, "C10": {"Vzz_1e21_V_per_m2": 3.12, "asymmetry": 0.09}, "C11": {"Vzz_1e21_V_per_m2": -2.62, "asymmetry": 0.12}, "C12": {"Vzz_1e21_V_per_m2": 1.51, "asymmetry": 0.81}, "C13": {"Vzz_1e21_V_per_m2": 3.12, "asymmetry": 0.06}, "C14": {"Vzz_1e21_V_per_m2": 3.24, "asymmetry": 0.13}, "C15": {"Vzz_1e21_V_per_m2": 3.16, "asymmetry": 0.15}, "C16": {"Vzz_1e21_V_per_m2": 3.06, "asymmetry": 0.1}, "C17": {"Vzz_1e21_V_per_m2": 2.97, "asymmetry": 0.16}, "C18": {"Vzz_1e21_V_per_m2": 3.03, "asymmetry": 0.16}, "C19": {"Vzz_1e21_V_per_m2": 3.06, "asymmetry": 0.09}, "C20": {"Vzz_1e21_V_per_m2": 3.07, "asymmetry": 0.1}, "C21": {"Vzz_1e21_V_per_m2": 3.26, "asymmetry": 0.13}, "H1": {"Vzz_1e21_V_per_m2": 2.85, "asymmetry": 0.06, "Vzz_axis": "towards a neighbouring C", "isotope": "2H", "quadrupole_coupling_size_MHz": 0.197, "highest_NQR_line_MHz": 0.15}, "H2": {"Vzz_1e21_V_per_m2": 2.85, "asymmetry": 0.06, "Vzz_axis": "towards a neighbouring C", "isotope": "2H", "quadrupole_coupling_size_MHz": 0.197, "highest_NQR_line_MHz": 0.15}, "H3": {"Vzz_1e21_V_per_m2": 2.83, "asymmetry": 0.07, "Vzz_axis": "towards a neighbouring C", "isotope": "2H", "quadrupole_coupling_size_MHz": 0.196, "highest_NQR_line_MHz": 0.15}, "H4": {"Vzz_1e21_V_per_m2": 2.83, "asymmetry": 0.07, "Vzz_axis": "towards a neighbouring C", "isotope": "2H", "quadrupole_coupling_size_MHz": 0.195, "highest_NQR_line_MHz": 0.15}, "H5": {"Vzz_1e21_V_per_m2": 2.8, "asymmetry": 0.07, "Vzz_axis": "towards a neighbouring C", "isotope": "2H", "quadrupole_coupling_size_MHz": 0.194, "highest_NQR_line_MHz": 0.149}, "H6": {"Vzz_1e21_V_per_m2": 3.25, "asymmetry": 0.01, "Vzz_axis": "towards a neighbouring C", "isotope": "2H", "quadrupole_coupling_size_MHz": 0.224, "highest_NQR_line_MHz": 0.169}, "H7": {"Vzz_1e21_V_per_m2": 2.83, "asymmetry": 0.05, "Vzz_axis": "towards a neighbouring C", "isotope": "2H", "quadrupole_coupling_size_MHz": 0.196, "highest_NQR_line_MHz": 0.149}, "H8": {"Vzz_1e21_V_per_m2": 2.7, "asymmetry": 0.05, "Vzz_axis": "towards a neighbouring C", "isotope": "2H", "quadrupole_coupling_size_MHz": 0.187, "highest_NQR_line_MHz": 0.142}, "H9": {"Vzz_1e21_V_per_m2": 2.86, "asymmetry": 0.06, "Vzz_axis": "towards a neighbouring C", "isotope": "2H", "quadrupole_coupling_size_MHz": 0.198, "highest_NQR_line_MHz": 0.151}, "H10": {"Vzz_1e21_V_per_m2": 2.91, "asymmetry": 0.05, "Vzz_axis": "towards a neighbouring C", "isotope": "2H", "quadrupole_coupling_size_MHz": 0.201, "highest_NQR_line_MHz": 0.153}, "H11": {"Vzz_1e21_V_per_m2": 2.86, "asymmetry": 0.06, "Vzz_axis": "towards a neighbouring C", "isotope": "2H", "quadrupole_coupling_size_MHz": 0.198, "highest_NQR_line_MHz": 0.151}, "H12": {"Vzz_1e21_V_per_m2": 2.85, "asymmetry": 0.06, "Vzz_axis": "towards a neighbouring C", "isotope": "2H", "quadrupole_coupling_size_MHz": 0.197, "highest_NQR_line_MHz": 0.15}, "H13": {"Vzz_1e21_V_per_m2": 2.87, "asymmetry": 0.06, "Vzz_axis": "towards a neighbouring C", "isotope": "2H", "quadrupole_coupling_size_MHz": 0.198, "highest_NQR_line_MHz": 0.151}, "H14": {"Vzz_1e21_V_per_m2": 2.74, "asymmetry": 0.05, "Vzz_axis": "towards a neighbouring C", "isotope": "2H", "quadrupole_coupling_size_MHz": 0.19, "highest_NQR_line_MHz": 0.144}, "H15": {"Vzz_1e21_V_per_m2": 2.88, "asymmetry": 0.06, "Vzz_axis": "towards a neighbouring C", "isotope": "2H", "quadrupole_coupling_size_MHz": 0.199, "highest_NQR_line_MHz": 0.152}, "H16": {"Vzz_1e21_V_per_m2": 2.81, "asymmetry": 0.07, "Vzz_axis": "towards a neighbouring C", "isotope": "2H", "quadrupole_coupling_size_MHz": 0.194, "highest_NQR_line_MHz": 0.149}, "H17": {"Vzz_1e21_V_per_m2": 2.91, "asymmetry": 0.06, "Vzz_axis": "towards a neighbouring C", "isotope": "2H", "quadrupole_coupling_size_MHz": 0.201, "highest_NQR_line_MHz": 0.153}, "H18": {"Vzz_1e21_V_per_m2": 2.87, "asymmetry": 0.05, "Vzz_axis": "towards a neighbouring C", "isotope": "2H", "quadrupole_coupling_size_MHz": 0.199, "highest_NQR_line_MHz": 0.152}}}, "structure": {"cell": {"a": 9.548, "b": 9.475, "c": 10.069, "alpha": 77.94, "beta": 64.23, "gamma": 72.66}, "sites": [["Si", "2i", 0.1331, 0.2088, 0.086], ["C", "2i", 0.0881, 0.7198, 0.8182], ["C", "2i", 0.0713, 0.2215, 0.8284], ["C", "2i", 0.1142, 0.2088, 0.6798], ["C", "2i", 0.1566, 0.5827, 0.7579], ["C", "2i", 0.1729, 0.0228, 0.3332], ["C", "2i", 0.1915, 0.8033, 0.81], ["C", "2i", 0.1753, 0.4258, 0.345], ["C", "2i", 0.1865, 0.1846, 0.8886], ["C", "2i", 0.2014, 0.028, 0.1836], ["C", "2i", 0.2143, 0.8899, 0.4123], ["C", "2i", 0.2082, 0.3909, 0.2245], ["C", "2i", 0.2403, 0.3514, 0.0815], ["C", "2i", 0.2725, 0.8947, 0.1161], ["C", "2i", 0.2743, 0.1608, 0.5878], ["C", "2i", 0.2837, 0.7588, 0.3432], ["C", "2i", 0.322, 0.5304, 0.6919], ["C", "2i", 0.3124, 0.7611, 0.1951], ["C", "2i", 0.3565, 0.7504, 0.7462], ["C", "2i", 0.3473, 0.1347, 0.7941], ["C", "2i", 0.3908, 0.1239, 0.6451], ["C", "2i", 0.4219, 0.614, 0.6867], ["H", "2i", 0.0541, 0.7385, 0.1023], ["H", "2i", 0.0222, 0.2372, 0.6365], ["H", "2i", 0.0808, 0.5151, 0.762], ["H", "2i", 0.1157, 0.1237, 0.3893], ["H", "2i", 0.1426, 0.9112, 0.8537], ["H", "2i", 0.147, 0.4561, 0.4514], ["H", "2i", 0.1912, 0.8881, 0.528], ["H", "2i", 0.2071, 0.4504, 0.0126], ["H", "2i", 0.2949, 0.8946, 0.0008], ["H", "2i", 0.3144, 0.6556, 0.406], ["H", "2i", 0.3082, 0.1535, 0.4714], ["H", "2i", 0.3722, 0.4234, 0.6467], ["H", "2i", 0.3636, 0.6582, 0.1424], ["H", "2i", 0.3686, 0.3056, 0.0217], ["H", "2i", 0.4346, 0.8156, 0.7421], ["H", "2i", 0.4407, 0.1057, 0.8361], ["H", "2i", 0.4492, 0.4259, 0.3628], ["H", "2i", 0.5159, 0.0884, 0.5732]], "relaxed_in": "r²SCAN+rVV10", "starting_structure": "a measured one from the Crystallography Open Database"}, "ground_state": {"method": "r²SCAN+rVV10", "program": "dft", "energy_above_hull_meV_per_atom": 211, "magnetic_order": "none"}, "notes_on_the_results": {"notes": ["Where the asymmetry is near 1, Vzz's sign and axis say little.", "The remaining notes are on the crystal's structure and ground state.", "Its volume ends 5% smaller than in the measured structure from which it began. The calculation leaves out thermal and zero-point expansion."]}, "run_times": {"this_property": ["r²SCAN+rVV10 single point with electric field gradients (80 atoms, 60 k-points): 31 s on 16 vCPUs (AMD EPYC)."]}}